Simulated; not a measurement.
{"formula": "CsInSnBr4", "space_group": "I4mm", "property": "Mössbauer parameters", "of": {"nucleus": "119Sn"}, "method": {"name": "r²SCAN+rVV10", "program": "dft", "known_error": "In our tests its isomer shifts missed 27 measured ones by 0.12 mm/s on average, and its splittings were typically a quarter off, and too large for tin(II)."}, "notes": ["The parameters are for atoms at rest. Velocities are for the γ ray of 23.87 keV. The splitting has the sign of eQVzz, for the excited level's tabulated quadrupole moment Q of −132 mb (Stone, IAEA, INDC(NDS)-0833, 2021).", "The isomer shift is against CaSnO₃ or SnO₂, from the density at the nucleus by a straight line that is fitted to the measured shifts of 27 sites. How well it ranks similar crystals hasn't been tested.", "Spin–orbit coupling is left out, which can move the gradients at and beside In and Sn. In our tests it moved some heavy elements' by next to nothing, and Bi's in Bi₂Se₃ by over half.", "The remaining notes are on the crystal's structure and ground state.", "The gap of a halide in r²SCAN+rVV10 is typically 25 to 35% too narrow, by our tests.", "With spin–orbit coupling a gap in r²SCAN+rVV10 is usually too narrow, so it needn't be nearer the real one than the gap without."], "structure": {"cell": {"a": 5.73, "c": 17.138}, "sites": [["Cs", "2a", 0, 0, 0], ["In", "2a", 0, 0, 0.2802], ["Sn", "2a", 0, 0, 0.6387], ["Br", "2a", 0, 0, 0.4484], ["Br", "2a", 0, 0, 0.7987], ["Br", "4b", 0, 0.5, 0.1392]], "relaxed_in": "r²SCAN+rVV10", "starting_structure": "a calculated one from the Alexandria database"}, "values": {"sites": {"Sn": {"isomer_shift_mm_per_s": 3.95, "quadrupole_splitting_mm_per_s": 0.17, "Vzz_1e21_V_per_m2": -2.01, "asymmetry": 0, "Vzz_axis": "along c (towards a neighbouring Br)"}}}, "ground_state": {"method": "r²SCAN+rVV10", "program": "dft", "energy_above_hull_meV_per_atom": 113, "magnetic_order": "none"}, "notes_on_the_results": {"notes": ["By Löwdin's projections, Sn's valence shell holds 1.88 s and 1.57 p electrons, of which the p orbital along the axis of Vzz holds 0.53 electrons, and the two across it 0.52 each on average. These counts move charge from anions to cations, so they compare only between sites with like neighbours, and to about 0.03 electron. In our tests an imbalance of under 0.2 electron followed the gradient poorly. In a few test crystals an s electron was worth about +3.6 mm/s of shift, and a p electron −0.4."]}, "run_times": {"this_property": ["r²SCAN+rVV10 single point with electric field gradients (7 atoms, 147 k-points): 20 s on 4 vCPUs (Intel Xeon).", "r²SCAN+rVV10 single point (7 atoms, 147 k-points): 24 s on 4 vCPUs (Intel Xeon).", "Together these used 2.9 vCPU-minutes."]}}